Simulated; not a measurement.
{"formula": "NaGd2F7", "space_group": "R-3m", "property": "effective masses", "method": {"name": "r²SCAN without spin–orbit coupling or phonons, as the bare bands' conductivity masses, averaged over each edge's carriers at 300 K", "program": "The DFT code and BoltzTraP2 26.3.1"}, "notes": ["A carrier's mass is the harmonic mean over directions.", "The distance to the next band is the least at one k-point, among the states within 0.1 eV of the edge.", "Spin–orbit coupling on its heavy atoms can change the masses markedly.", "The moments are held in their order, which a real crystal may have lost at 300 K. Another order, even of nearly the same energy, can halve or double a heavy mass.", "Values are capped at 50 mₑ. A heavier mass is only rough, and the interpolation's noise can make it far too light.", "Coordinates of k are in the reciprocal axes of the conventional cell.", "The remaining notes are on the crystal's structure and ground state.", "The gap of a halide in r²SCAN is typically 25 to 35% too narrow, by our tests.", "r²SCAN can choose the wrong magnetic order, or give one to a crystal that really has none."], "caution": "Some of these results are doubtful; see the notes after them.", "structure": {"cell": {"a": 3.993, "c": 31.982}, "sites": [["Na", "3a", 0, 0, 0], ["Gd", "6c", 0, 0, 0.4301], ["F", "3b", 0, 0, 0.5], ["F", "6c", 0, 0, 0.0794], ["F", "6c", 0, 0, 0.2217], ["F", "6c", 0, 0, 0.3624]], "relaxed_in": "r²SCAN", "starting_structure": "a calculated one, made by putting other elements into a structure from the Materials Project or the Crystallography Open Database and relaxing it with the learned potential PET-OMat"}, "values": {"electron_mass_mₑ": "over 50", "electron_masses_by_direction_mₑ": {"in the ab plane": 41, "along c": "over 50"}, "electron_density_of_states_mass_mₑ": "over 50", "conduction_bottom_at": "zone-boundary point k = (0.5, 0, 0.5)", "distance_to_the_next_conduction_band_of_its_spin_eV": 0.0, "hole_mass_mₑ": 13, "hole_masses_by_direction_mₑ": {"in the ab plane": 15, "along c": 12}, "hole_density_of_states_mass_mₑ": 19, "effective_density_of_valence_states_at_300_K_per_cm3": 2.1e+21, "valence_top_at": "near k = (0.33, 0.31, 0.11)", "distance_to_the_next_valence_band_of_its_spin_eV": 0.22}, "ground_state": {"method": "r²SCAN", "program": "dft", "energy_above_hull_meV_per_atom": 78, "magnetic_order": "antiferromagnetic", "kind_of_order_is_decided_in_this_method": false}, "notes_on_the_results": {"notes": ["Electrons, whose edge lies at the zone-boundary point k = (0.5, 0, 0.5): 41.4 mₑ in the ab plane and over 61000 along c, with a harmonic mean of 62. Their density-of-states mass, with all bands and valleys, is 57 mₑ. At the edge's own wavevector, the next band of its spin lies 0.01 eV higher. Among the states within 0.1 eV of the edge, that vertical distance falls to zero.", "HSE06 puts the conduction bottom at Γ, so the electrons' masses may differ from these.", "HSE06 puts the valence top at Γ, so the holes' masses may differ from these.", "The conduction bottom is probably gadolinium's empty 4f level, as it chiefly was in 161 of the 162 similar crystals with such heavy electrons whose edges we analysed. The electrons' masses then depend strongly on where that level falls, and in one repeat a second code's was nearly three times as heavy.", "The remaining notes are on the crystal's structure and ground state.", "The magnetic order is undecided, since the lowest states are too close to rank with confidence.", "The gap depends on the order: in r²SCAN and on the same k-points, another state, with a net moment of 14.0 μB per formula unit, has a gap that is 0.15 eV narrower."], "on_the_method": {"known_error": "We have no test on magnets or on bands as narrow as its electrons' and holes', whose masses depend strongly on the functional, and whose real carriers often hop as small polarons."}}, "run_times": {"this_property": ["r²SCAN single point with band energies, 5 runs (10 atoms, 338 k-points, spin-polarised): from 13 s (bands at 49 k-points) to 67 s (bands at 271 k-points) on 16 vCPUs (Intel Xeon), summing to 3.4 min.", "r²SCAN single point with band energies (10 atoms, 338 k-points, bands at 2 k-points, spin-polarised): 22 s on 4 vCPUs (Intel Xeon).", "BoltzTraP2, band interpolation and Boltzmann transport (10 atoms, 20 bands, 306 irreducible k-points): 13 s on 4 vCPUs (Intel Xeon).", "Together these used 56 vCPU-minutes."]}}